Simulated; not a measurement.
{"property": "binding energies and charge levels of a defect pair", "host": "In₀.₅Ga₀.₅As, with In and Ga in alternate (001) planes (the real alloy is mostly random)", "formula": "InGaAs2", "space_group": "P-4m2", "defect": "Si on a site of Ga next to Si on a site of In", "symbol": "Si_Ga–Si_In", "method": "The defects' values and the gaps are calculated by DFT, and not measured. The main ones are the hybrid HSE06's, with r²SCAN's beside them where those were obtained. The program is the DFT code, a plane-wave PAW code, at 420 eV, with one mean-value k-point in each supercell. In every functional the cell is held at r²SCAN's lattice, and the host's sites and the distances between them are r²SCAN's. At each charge r²SCAN relaxed many starts in the small cell (sites, bonds made or broken, spins and random moves), and the best of those in the main cell. HSE06 then relaxed the best few at the charges that might be stable, with further starts where a carrier might settle on one atom. In the main cell the lowest states' energies add r²SCAN's change from that k-point to a 2×2×2 mesh. Charged cells have Kumagai and Oba's correction (Phys. Rev. B 89, 195205), by our own code, with the static permittivity. Band edges are the perfect crystal's in the same functional, a hybrid's from a coarse mesh plus r²SCAN's change to a fine one, and they aren't shifted to the measured gap. As a check of the size, r²SCAN's lowest structures were relaxed again in the large cell. There is no spin–orbit coupling, dispersion term or vibrational energy. Each run's spin is collinear and fixed. Open shells with no net spin were tried only on dangling bonds in a covalent crystal, or where some moments had turned over by themselves. Holes on separate anions were mostly tried only with parallel spins, so their net spin is undecided.", "known_error": "Against 60 measured levels of pairs, most of them in Si and none a deep one in an oxide, this method's HSE06 missed by 0.09 eV on average and by at most 0.42, so close levels or spins may be in the wrong order, and 14 of the 60 came out metastable or at or beyond a band's edge. Against 18 measured binding energies HSE06 missed by 0.21 eV on average and by at most 0.74, nearly always binding too strongly. Other functionals' values weren't checked against measurements. Levels in wide-gap oxides and nitrides are probably less sure, since they move with the share of exact exchange. The large cell moved about 95% of r²SCAN's levels and bindings by 0.09 eV or less, though it tends to move a layered host's further. Searching 61 defects again, with three times the random moves, found a lower state in HSE06 for 5 of them, by 0.2 to 0.5 eV, and at 7 of 183 stable charges.", "definitions": "The two parts are nearest neighbours of their kinds of site, and an interstitial lies beside its partner or on an atom beside it. A binding energy is the separate parts' energy less the pair's, so it's positive where they attract. At a fixed charge the parts share it in the cheapest way that their counted states allow, which may leave a hole (h⁺) or an electron (e⁻) to the crystal. At a given Fermi level each has its own stable charge, and electrons come and go at that level. A neutral defect is the lowest of its neutral state and its charged ones with their carriers given to the crystal, at the band's edge or self-trapped. Each charge has the lowest sites, shape and spin that were found for it, so a level may join states on unlike sites. Levels are thermodynamic. Stable charges, structures and unlabelled values are HSE06's. A level at or just beyond an edge is of a localised state, and may lie inside the real gap, above all where HSE06's is too narrow. Another functional's values are for the same charges, from its own valence band, and may lie outside its own gap. They're left out where no such state was obtained in it, or its lowest isn't counted. A state isn't counted if a carrier has over 30% of its weight spread on the far half of the atoms, so shallow, hydrogen-like levels are missing, and such a donor or acceptor shows as charged across the gap. Nor is one in which the host breaks down at an extreme charge, by joining its anions with more holes than the parts bring or by further atoms leaving their sites, though most that have a milder charge's shape do count, as do most pairs with v_O at +2. Such states weren't searched in full. A state's energy is its cell's less the perfect cell's, with its electrons exchanged at the valence band's top and no reservoir for its atoms. Its nearest atoms are in Å from its middle. An atom's moment is the spin in its share of the cell, which can be a neighbour's dangling bond's. A small v is a vacancy.", "notes_with_values_in_HSE06_unless_they_name_another_method": ["Some of these results are doubtful; see the notes after them."], "band_gap_eV": {"HSE06": 0.63, "r2SCAN": 0.29}, "binding_energies": {"at_fixed_charge": [{"reaction": "Si_Ga(+1) + Si_In(+1) → Si_Ga–Si_In(+2)", "binding_eV": {"HSE06": -0.31, "r2SCAN": -0.3, "r2SCAN_in_the_large_cell": -0.3}}], "by_fermi_level_in_HSE06": [{"fermi_level": "the valence band's top", "reaction": "Si_Ga(+1) + Si_In(+1) → Si_Ga–Si_In(+2)", "binding_eV": {"HSE06": -0.31}}, {"fermi_level": "mid-gap", "reaction": "Si_Ga(+1) + Si_In(+1) → Si_Ga–Si_In(+2)", "binding_eV": {"HSE06": -0.31}}, {"fermi_level": "the conduction band's bottom", "reaction": "Si_Ga(+1) + Si_In(+1) → Si_Ga–Si_In(+2)", "binding_eV": {"HSE06": -0.31}}], "between_neutral_defects_in_HSE06": {"binding_eV": {"HSE06": -0.31}, "with_their_carriers_in_the_crystal": ["Si_Ga–Si_In(+2)", "Si_Ga(+1)", "Si_In(+1)"]}}, "stable_charges_in_HSE06": [2], "charge_transition_levels": [], "parts_alone": {"Si_Ga": {"stable_charges_in_HSE06": [1], "charge_transition_levels": []}, "Si_In": {"stable_charges_in_HSE06": [1], "charge_transition_levels": []}}, "states": [{"method": "HSE06", "charge": 2, "stable_for_fermi_levels_eV": [0.0, 0.63], "net_spin_μB": 0, "structure": "One Si lies on a 4-fold site of Ga, with 4 As at 2.39 to 2.47 Å. One Si lies on a 4-fold site of In, with 4 As at 2.40 to 2.45 Å. Those two atoms are 4.09 Å apart.", "energy_eV": {"HSE06": 8113.43}, "of_which_Kumagai_Oba_correction_eV": 0.255, "nearest_atoms": ["Si 1.02 1.02 -1.45", "Si -1.02 -1.02 1.45", "As 1.07 3.04 -0.16", "As -0.94 1.02 -2.83", "As -1.01 0.87 2.93", "As -2.93 -1.06 0.01", "As -0.99 -2.96 2.89", "As 3.03 0.99 -2.78", "As 0.93 -1.00 -0.04"]}], "search": {"charges_tried": [0, 1, 2, 3, 4], "r2SCAN_relaxations_in_the_small_cell": 193, "r2SCAN_relaxations_in_the_main_cell": 11, "HSE06_relaxations": 2}, "host_crystal": {"lattice": "relaxed in r²SCAN", "primitive_cell_Å": ["4.1527 0.0000 0.0000", "0.0000 4.1527 0.0000", "0.0000 0.0000 5.9236"], "atoms_Å": ["In 0.0000 0.0000 0.0000", "Ga 2.0764 2.0764 2.9618", "As 0.0000 2.0764 1.5987", "As 2.0764 0.0000 4.3249"], "static_permittivity_in_r2SCAN_xx_yy_zz": [13.7, 13.7, 13.3], "supercells": {"small": {"atoms": 64, "nearest_image_Å": 11.7}, "main": {"atoms": 216, "nearest_image_Å": 17.6, "matrix": [[3, -3, 0], [3, 3, 0], [0, 0, 3]], "k_point": [0.23, -0.23, -0.25]}, "large": {"atoms": 408, "nearest_image_Å": 24.2}}}, "notes_on_the_results": {"notes_with_values_in_HSE06_unless_they_name_another_method": ["Si_Ga–Si_In(+2) is metastable: in r²SCAN the same atoms are 0.11 eV lower as another defect, which isn't counted and wasn't itself searched. There: One Ga lies on a 4-fold site of In, with 4 As at 2.45 to 2.53 Å. One Si lies on a 4-fold site of Ga, with 4 As at 2.39 to 2.48 Å. One Si lies on a 4-fold site of In, with 4 As at 2.40 to 2.45 Å. One In lies on a 4-fold site of Ga, with 4 As at 2.62 to 2.68 Å."]}, "run_times": ["search of many r²SCAN relaxations, four at a time, in the small cell, 9 runs (64 atoms): 877 to 2,157 s each on 16 vCPUs (AMD EPYC).", "r²SCAN relaxation, in the main cell, 12 runs: 7 to 22 s each on one H100.", "HSE06 band edges, in the primitive cell (4 atoms): 13 s on 32 vCPUs (AMD EPYC).", "r²SCAN band edges, in the primitive cell, 2 runs (4 atoms): 5 to 14 s each on 32 vCPUs (AMD EPYC).", "HSE06 relaxation, in the main cell, 3 runs: 20 to 42 s each on one H100.", "r²SCAN single point, in the main cell on 2×2×2 k-points, 7 runs: 12 to 24 s each on one H100.", "r²SCAN single point, in the main cell, 2 runs: 5 to 9 s each on one H100.", "r²SCAN relaxation, in the large cell, 2 runs: 15 to 18 s each on one H100."]}